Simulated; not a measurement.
{"formula": "Ag3AsS4", "space_group": "I-42m", "property": "surface energy and band edges", "of": {"face": "(1 0 1)", "termination": "half a plane of Ag, with S at 0.83 Å beneath it as cut"}, "method": {"name": "r²SCAN on a slab", "program": "dft"}, "notes": ["The cut leaves half of one plane on each side, and a face that ends in a whole plane can have very different values.", "The cut breaks 11.2 Ag–S (2.53 to 2.59 Å) bonds per nm², for the two new faces together.", "The slab is bare and stoichiometric. A learned potential (PET-OMat) chose its cut and starting positions, from which r²SCAN relaxed it.", "The remaining notes are on the crystal's structure and ground state.", "r²SCAN puts Cu's and Ag's filled d levels too high, so such a compound's gap is typically 0.6 to 1.1 eV too narrow, and can close."], "caution": "Some of these results are doubtful; see the notes after them.", "structure": {"cell": {"a": 5.726, "c": 11.098}, "sites": [["Ag", "2a", 0, 0, 0], ["Ag", "4d", 0, 0.5, 0.25], ["As", "2b", 0, 0, 0.5], ["S", "8i", 0.222, 0.222, 0.3851]], "relaxed_in": "r²SCAN", "starting_structure": "a calculated one from the Open Quantum Materials Database", "slab": {"atoms": 48, "thickness_A": 15.3, "surface_cell": {"a": 5.73, "b": 12.49, "gamma": 90.0}}}, "values": {"surface_energy_J_per_m2": null, "ionisation_energy_eV": null, "electron_affinity_eV": null}, "ground_state": {"method": "r²SCAN", "program": "dft", "energy_above_hull_meV_per_atom": 10, "magnetic_order": "none"}, "notes_on_the_results": {"notes": ["More than 3.5 Å below the face, neighbouring atoms move 0.7 Å against each other as the slab relaxes, so it may no longer be a piece of this crystal. So its figures are unreliable, and none is given as a value.", "The remaining notes are on the crystal's structure and ground state.", "The crystal lies 10 meV per atom above another structure of this formula, a measured one (COD 1509825) in space group Pmn2_1."], "on_the_method": {"known_error": "None applies, since it gives no value."}}, "run_times": {"this_property": ["The learned potential PET-OMat, first guess at the structure, which DFT may not use (8 atoms): 9 s on 4 vCPUs (AMD EPYC).", "The learned potential PET-OMat, screening and relaxations of candidate slabs, 3 runs (at most 128 atoms): from 74 s (1 face) to 6.2 min (13 faces) on 16 vCPUs (AMD EPYC), summing to 8.9 min.", "r²SCAN relaxation in a fixed cell, 5 runs (cell with vacuum): from 15 s (24 atoms, 16 k-points, 4 steps) to 71 s (48 atoms, 12 k-points, 9 steps) on 16 vCPUs (AMD EPYC), summing to 3.6 min.", "r²SCAN single point, 6 runs: from 17 s (24 atoms, 9 k-points, cell with vacuum) to 57 s (16 atoms, 132 k-points) on 4 vCPUs (AMD EPYC), summing to 3.5 min.", "r²SCAN single point, 8 runs: from 19 s (32 atoms, 25 k-points, cell with vacuum) to 5.3 min (96 atoms, 28 k-points, cell with vacuum) on 16 vCPUs, summing to 12 min.", "r²SCAN single point with band energies, 2 runs (cell with vacuum): 47 s (32 atoms, 25 k-points, bands at 28 k-points) and 79 s (48 atoms, 20 k-points, bands at 16 k-points) on 16 vCPUs.", "r²SCAN single point with band energies, 2 runs (8 atoms, bands at 1 k-point): 7 s (75 k-points) and 10 s (5×5×5 k-mesh) on 4 vCPUs (AMD EPYC).", "HSE06 single point with band energies (8 atoms, 75 k-points, bands at 3 k-points): 29 s on 16 vCPUs (Intel Xeon).", "HSE06 single point (24 atoms, 9 k-points, cell with vacuum): 43 s on 16 vCPUs (AMD EPYC).", "Together these used 7.6 vCPU-hours.", "These runs were for 4 cuts of its faces together."]}}